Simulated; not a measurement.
{"series": "On fluorides and fluorinated surfaces, SiHCl₃ hands one Cl to a metal atom, and leaves with one of the surface's halogen atoms", "what_changes": "the surface", "about": "These values are gathered from the members' own records, and the series may have further members that aren't given here. A pair of members is compared in the methods that have both. The methods disagree on it if two put it in opposite orders, each by more than any stated margin, and it's otherwise too close to tell if one is within that margin. Signs are counted likewise. A percentage is null where the mean size is within the margin. Agreement between methods doesn't show that they're right.", "quantities": [{"quantity": "the barrier from the lowest earlier minimum on the surface to the saddle, in eV", "methods_and_checks": ["A model of a step in thermal atomic layer etching. Materials and reagents are varied systematically, so this pair needn't be a known or workable etch. A star marks what is bound to the surface. Each gas is the one written molecule, though some would condense or form dimers, as those of Al and Ga do strongly. Plane-wave PAW DFT on slabs in the DFT code, with no zero-point terms. A learned potential proposed the structures, r²SCAN+rVV10 converged them, and any other method is a single point on those. This sort missed our check against the temperatures at which chlorosilanes begin to exchange Cl for F on fluoride powders, which tests only an order. Over 14 cases, the path's highest point over the free reagent in r²SCAN+rVV10 put 16 of 22 like pairs (73%) in the measured order, where the mark was 75% and chance gives 50%. No other reagent or sort of surface was tested. Si(CH₃)₄, which doesn't react, lay above SiCl₄ on 5 of the 5 fluorides that have both values, where the mark was 5 of 6. No single step's measured barrier was found. RPBE has no dispersion term, so can put a state that dispersion binds, as it does a large adsorbed molecule, far too high. The methods' agreement is therefore also counted without it. A search with twice the effort and another seed led DFT to a highest saddle or a product over 0.1 eV lower in 8 of 28 repeated cases (by up to 1.19 eV), and to another sort of outcome in 3. On bare oxides alone, it found a lower one in 4 of 7. "], "members": [{"member": "LaF₃(0001)", "note": "F* + SiHCl₃ → Cl* + SiHFCl₂. Si goes to a bridging F of the same La atom. The Si–F bond forms before the path's start. Any barrier on the way into that adduct is unknown. The path starts after a move of one of the surface's F, whose barrier is unknown. Its own record lists a doubt.", "r²SCAN+rVV10": 0.22, "HSE06-D3(BJ)": 0.16, "rev-vdW-DF2": 0.17, "RPBE": 0.01, "ωB97M-V": 0.2}, {"member": "LiF(100)", "note": "F* + SiHCl₃ → Cl* + SiHFCl₂. Si goes to a bridging F of the same Li atom. Its own record lists a doubt. Its saddle is very loose, or another motion's.", "r²SCAN+rVV10": 0.82, "HSE06-D3(BJ)": 0.76, "rev-vdW-DF2": 0.82, "RPBE": 0.86, "ωB97M-V": 0.82}, {"member": "fluorinated wurtzite ZnO(10-10), with 11.9 F per nm²", "note": "F* + SiHCl₃ → Cl* + SiHFCl₂. Si goes to a bridging F that isn't bonded to that Zn atom. The Si–F bond is already made at the path's start, so its saddle is only a later part's, and an earlier one may lie higher. The path starts after a move of one of the surface's F, whose barrier is unknown. Once the gas had left, the ligand moved to another atom. It's on the prepared surface, which can rebuild to a lower form. Only a part of the step has a saddle."}], "agreement": {"margin": 0.03, "all methods but RPBE": {"on_each_member's_sign": {"agree": 2, "disagree": 0}, "on_each_pair's_order": {"agree": 1, "disagree": 0}}, "all methods": {"on_each_member's_sign": {"agree": 1, "disagree": 0, "too_close_to_tell": 1}, "on_each_pair's_order": {"agree": 1, "disagree": 0}}, "HSE06-D3(BJ) against r²SCAN+rVV10": {"on_each_member's_sign": {"agree": 2, "disagree": 0}, "on_each_pair's_order": {"agree": 1, "disagree": 0}, "mean_difference": -0.06, "mean_absolute_difference_as_percent_of_the_mean_size": 11.5, "mean_absolute_difference_in_changes_between_members_as_percent_of_their_mean_size": 0.0}, "rev-vdW-DF2 against r²SCAN+rVV10": {"on_each_member's_sign": {"agree": 2, "disagree": 0}, "on_each_pair's_order": {"agree": 1, "disagree": 0}, "mean_difference": -0.025, "mean_absolute_difference_as_percent_of_the_mean_size": 4.8, "mean_absolute_difference_in_changes_between_members_as_percent_of_their_mean_size": 8.3}, "ωB97M-V against r²SCAN+rVV10": {"on_each_member's_sign": {"agree": 2, "disagree": 0}, "on_each_pair's_order": {"agree": 1, "disagree": 0}, "mean_difference": -0.01, "mean_absolute_difference_as_percent_of_the_mean_size": 1.9, "mean_absolute_difference_in_changes_between_members_as_percent_of_their_mean_size": 3.3}, "RPBE against r²SCAN+rVV10": {"on_each_member's_sign": {"agree": 1, "disagree": 0, "too_close_to_tell": 1}, "on_each_pair's_order": {"agree": 1, "disagree": 0}, "mean_difference": -0.085, "mean_absolute_difference_as_percent_of_the_mean_size": 24.0, "mean_absolute_difference_in_changes_between_members_as_percent_of_their_mean_size": 41.7}}}, {"quantity": "the largest rise on the whole way from the reactants to the products, any desorption included, in eV", "methods_and_checks": ["A model of a step in thermal atomic layer etching. Materials and reagents are varied systematically, so this pair needn't be a known or workable etch. A star marks what is bound to the surface. Each gas is the one written molecule, though some would condense or form dimers, as those of Al and Ga do strongly. Plane-wave PAW DFT on slabs in the DFT code, with no zero-point terms. A learned potential proposed the structures, r²SCAN+rVV10 converged them, and any other method is a single point on those. This sort missed our check against the temperatures at which chlorosilanes begin to exchange Cl for F on fluoride powders, which tests only an order. Over 14 cases, the path's highest point over the free reagent in r²SCAN+rVV10 put 16 of 22 like pairs (73%) in the measured order, where the mark was 75% and chance gives 50%. No other reagent or sort of surface was tested. Si(CH₃)₄, which doesn't react, lay above SiCl₄ on 5 of the 5 fluorides that have both values, where the mark was 5 of 6. No single step's measured barrier was found. RPBE has no dispersion term, so can put a state that dispersion binds, as it does a large adsorbed molecule, far too high. The methods' agreement is therefore also counted without it. A search with twice the effort and another seed led DFT to a highest saddle or a product over 0.1 eV lower in 8 of 28 repeated cases (by up to 1.19 eV), and to another sort of outcome in 3. On bare oxides alone, it found a lower one in 4 of 7. "], "members": [{"member": "LaF₃(0001)", "note": "F* + SiHCl₃ → Cl* + SiHFCl₂. Si goes to a bridging F of the same La atom. The Si–F bond forms before the path's start. Any barrier on the way into that adduct is unknown. The path starts after a move of one of the surface's F, whose barrier is unknown. In r²SCAN+rVV10 it is the leaving molecule's desorption (with any later settling of the surface), after the exchange, from the most strongly bound state that a separate search found, into which no path was calculated. Along the path alone it's 0.52 eV. Its own record lists a doubt.", "r²SCAN+rVV10": 0.74, "HSE06-D3(BJ)": 0.78, "rev-vdW-DF2": 0.56, "RPBE": 0.52, "ωB97M-V": 0.76}, {"member": "LiF(100)", "note": "F* + SiHCl₃ → Cl* + SiHFCl₂. Si goes to a bridging F of the same Li atom. Its own record lists a doubt. Its saddle is very loose, or another motion's.", "r²SCAN+rVV10": 0.82, "HSE06-D3(BJ)": 0.76, "rev-vdW-DF2": 0.82, "RPBE": 1.1, "ωB97M-V": 0.82}, {"member": "fluorinated wurtzite ZnO(10-10), with 11.9 F per nm²", "note": "F* + SiHCl₃ → Cl* + SiHFCl₂. Si goes to a bridging F that isn't bonded to that Zn atom. The Si–F bond is already made at the path's start, so its saddle is only a later part's, and an earlier one may lie higher. The path starts after a move of one of the surface's F, whose barrier is unknown. Once the gas had left, the ligand moved to another atom. A rearrangement probably hides the desorption's cost, so it may be far too low. Only a part of the step has a saddle, so this path may rise further. It's on the prepared surface, which can rebuild to a lower form. In r²SCAN+rVV10 it is the leaving molecule's desorption (with any later settling of the surface), after the exchange, from the most strongly bound state that a separate search found, into which no path was calculated. Along the path alone it's 0.35 eV. Its own record lists a doubt.", "r²SCAN+rVV10": 0.58, "HSE06-D3(BJ)": 0.57, "rev-vdW-DF2": 0.68, "RPBE": 1.91, "ωB97M-V": 0.55}], "agreement": {"margin": 0.03, "all methods but RPBE": {"on_each_member's_sign": {"agree": 3, "disagree": 0}, "on_each_pair's_order": {"agree": 1, "disagree": 1, "too_close_to_tell": 1}}, "all methods": {"on_each_member's_sign": {"agree": 3, "disagree": 0}, "on_each_pair's_order": {"agree": 0, "disagree": 2, "too_close_to_tell": 1}}, "HSE06-D3(BJ) against r²SCAN+rVV10": {"on_each_member's_sign": {"agree": 3, "disagree": 0}, "on_each_pair's_order": {"agree": 2, "disagree": 0, "too_close_to_tell": 1}, "mean_difference": -0.01, "mean_absolute_difference_as_percent_of_the_mean_size": 5.1, "mean_absolute_difference_in_changes_between_members_as_percent_of_their_mean_size": 41.7}, "rev-vdW-DF2 against r²SCAN+rVV10": {"on_each_member's_sign": {"agree": 3, "disagree": 0}, "on_each_pair's_order": {"agree": 2, "disagree": 1}, "mean_difference": -0.0267, "mean_absolute_difference_as_percent_of_the_mean_size": 13.1, "mean_absolute_difference_in_changes_between_members_as_percent_of_their_mean_size": 116.7}, "ωB97M-V against r²SCAN+rVV10": {"on_each_member's_sign": {"agree": 3, "disagree": 0}, "on_each_pair's_order": {"agree": 3, "disagree": 0}, "mean_difference": -0.00333, "mean_absolute_difference_as_percent_of_the_mean_size": 2.3, "mean_absolute_difference_in_changes_between_members_as_percent_of_their_mean_size": 20.8}, "RPBE against r²SCAN+rVV10": {"on_each_member's_sign": {"agree": 3, "disagree": 0}, "on_each_pair's_order": {"agree": 1, "disagree": 2}, "mean_difference": 0.463, "mean_absolute_difference_as_percent_of_the_mean_size": 85.5, "mean_absolute_difference_in_changes_between_members_as_percent_of_their_mean_size": 645.8}}}, {"quantity": "the saddle's energy from the gas, in eV", "methods_and_checks": ["A model of a step in thermal atomic layer etching. Materials and reagents are varied systematically, so this pair needn't be a known or workable etch. A star marks what is bound to the surface. Each gas is the one written molecule, though some would condense or form dimers, as those of Al and Ga do strongly. Plane-wave PAW DFT on slabs in the DFT code, with no zero-point terms. A learned potential proposed the structures, r²SCAN+rVV10 converged them, and any other method is a single point on those. This sort missed our check against the temperatures at which chlorosilanes begin to exchange Cl for F on fluoride powders, which tests only an order. Over 14 cases, the path's highest point over the free reagent in r²SCAN+rVV10 put 16 of 22 like pairs (73%) in the measured order, where the mark was 75% and chance gives 50%. No other reagent or sort of surface was tested. Si(CH₃)₄, which doesn't react, lay above SiCl₄ on 5 of the 5 fluorides that have both values, where the mark was 5 of 6. No single step's measured barrier was found. RPBE has no dispersion term, so can put a state that dispersion binds, as it does a large adsorbed molecule, far too high. The methods' agreement is therefore also counted without it. A search with twice the effort and another seed led DFT to a highest saddle or a product over 0.1 eV lower in 8 of 28 repeated cases (by up to 1.19 eV), and to another sort of outcome in 3. On bare oxides alone, it found a lower one in 4 of 7. "], "members": [{"member": "LaF₃(0001)", "note": "F* + SiHCl₃ → Cl* + SiHFCl₂. Si goes to a bridging F of the same La atom. The Si–F bond forms before the path's start. Any barrier on the way into that adduct is unknown. The path starts after a move of one of the surface's F, whose barrier is unknown. Its own record lists a doubt.", "r²SCAN+rVV10": -0.54, "HSE06-D3(BJ)": -0.72, "rev-vdW-DF2": -0.37, "RPBE": 0.52, "ωB97M-V": -0.61}, {"member": "LiF(100)", "note": "F* + SiHCl₃ → Cl* + SiHFCl₂. Si goes to a bridging F of the same Li atom. Its own record lists a doubt. Its saddle is very loose, or another motion's.", "r²SCAN+rVV10": 0.43, "HSE06-D3(BJ)": 0.16, "rev-vdW-DF2": 0.54, "RPBE": 1.1, "ωB97M-V": 0.45}, {"member": "fluorinated wurtzite ZnO(10-10), with 11.9 F per nm²", "note": "F* + SiHCl₃ → Cl* + SiHFCl₂. Si goes to a bridging F that isn't bonded to that Zn atom. The Si–F bond is already made at the path's start, so its saddle is only a later part's, and an earlier one may lie higher. The path starts after a move of one of the surface's F, whose barrier is unknown. Once the gas had left, the ligand moved to another atom. It's on the prepared surface, which can rebuild to a lower form. Only a part of the step has a saddle."}], "agreement": {"margin": 0.03, "all methods but RPBE": {"on_each_member's_sign": {"agree": 2, "disagree": 0}, "on_each_pair's_order": {"agree": 1, "disagree": 0}}, "all methods": {"on_each_member's_sign": {"agree": 1, "disagree": 1}, "on_each_pair's_order": {"agree": 1, "disagree": 0}}, "HSE06-D3(BJ) against r²SCAN+rVV10": {"on_each_member's_sign": {"agree": 2, "disagree": 0}, "on_each_pair's_order": {"agree": 1, "disagree": 0}, "mean_difference": -0.225, "mean_absolute_difference_as_percent_of_the_mean_size": 46.4, "mean_absolute_difference_in_changes_between_members_as_percent_of_their_mean_size": 9.3}, "rev-vdW-DF2 against r²SCAN+rVV10": {"on_each_member's_sign": {"agree": 2, "disagree": 0}, "on_each_pair's_order": {"agree": 1, "disagree": 0}, "mean_difference": 0.14, "mean_absolute_difference_as_percent_of_the_mean_size": 28.9, "mean_absolute_difference_in_changes_between_members_as_percent_of_their_mean_size": 6.2}, "ωB97M-V against r²SCAN+rVV10": {"on_each_member's_sign": {"agree": 2, "disagree": 0}, "on_each_pair's_order": {"agree": 1, "disagree": 0}, "mean_difference": -0.025, "mean_absolute_difference_as_percent_of_the_mean_size": 9.3, "mean_absolute_difference_in_changes_between_members_as_percent_of_their_mean_size": 9.3}, "RPBE against r²SCAN+rVV10": {"on_each_member's_sign": {"agree": 1, "disagree": 1}, "on_each_pair's_order": {"agree": 1, "disagree": 0}, "mean_difference": 0.865, "mean_absolute_difference_as_percent_of_the_mean_size": 178.4, "mean_absolute_difference_in_changes_between_members_as_percent_of_their_mean_size": 40.2}}}, {"quantity": "the adsorption energy, in eV", "methods_and_checks": ["A model of a step in thermal atomic layer etching. Materials and reagents are varied systematically, so this pair needn't be a known or workable etch. A star marks what is bound to the surface. Each gas is the one written molecule, though some would condense or form dimers, as those of Al and Ga do strongly. Plane-wave PAW DFT on slabs in the DFT code, with no zero-point terms. A learned potential proposed the structures, r²SCAN+rVV10 converged them, and any other method is a single point on those. This sort missed our check against the temperatures at which chlorosilanes begin to exchange Cl for F on fluoride powders, which tests only an order. Over 14 cases, the path's highest point over the free reagent in r²SCAN+rVV10 put 16 of 22 like pairs (73%) in the measured order, where the mark was 75% and chance gives 50%. No other reagent or sort of surface was tested. Si(CH₃)₄, which doesn't react, lay above SiCl₄ on 5 of the 5 fluorides that have both values, where the mark was 5 of 6. No single step's measured barrier was found. RPBE has no dispersion term, so can put a state that dispersion binds, as it does a large adsorbed molecule, far too high. The methods' agreement is therefore also counted without it. A search with twice the effort and another seed led DFT to a highest saddle or a product over 0.1 eV lower in 8 of 28 repeated cases (by up to 1.19 eV), and to another sort of outcome in 3. On bare oxides alone, it found a lower one in 4 of 7. "], "members": [{"member": "LaF₃(0001)", "note": "F* + SiHCl₃ → Cl* + SiHFCl₂. The gas is bound as an adduct, by its Si to the surface's F. Its own record lists a doubt.", "r²SCAN+rVV10": -0.76, "HSE06-D3(BJ)": -0.88, "rev-vdW-DF2": -0.54, "RPBE": 0.52, "ωB97M-V": -0.81}, {"member": "LiF(100)", "note": "F* + SiHCl₃ → Cl* + SiHFCl₂. Its own record lists a doubt.", "r²SCAN+rVV10": -0.38, "HSE06-D3(BJ)": -0.6, "rev-vdW-DF2": -0.28, "RPBE": 0.24, "ωB97M-V": -0.38}, {"member": "fluorinated wurtzite ZnO(10-10), with 11.9 F per nm²", "note": "F* + SiHCl₃ → Cl* + SiHFCl₂. Once the gas had left, the ligand moved to another atom. It's on the prepared surface, which can rebuild to a lower form. Its own record lists a doubt.", "r²SCAN+rVV10": -0.54, "HSE06-D3(BJ)": -0.55, "rev-vdW-DF2": -0.39, "RPBE": 0.38, "ωB97M-V": -0.54}], "agreement": {"margin": 0.03, "all methods but RPBE": {"on_each_member's_sign": {"agree": 3, "disagree": 0}, "on_each_pair's_order": {"agree": 2, "disagree": 1}}, "all methods": {"on_each_member's_sign": {"agree": 0, "disagree": 3}, "on_each_pair's_order": {"agree": 0, "disagree": 3}}, "HSE06-D3(BJ) against r²SCAN+rVV10": {"on_each_member's_sign": {"agree": 3, "disagree": 0}, "on_each_pair's_order": {"agree": 2, "disagree": 1}, "mean_difference": -0.117, "mean_absolute_difference_as_percent_of_the_mean_size": 20.8, "mean_absolute_difference_in_changes_between_members_as_percent_of_their_mean_size": 55.3}, "rev-vdW-DF2 against r²SCAN+rVV10": {"on_each_member's_sign": {"agree": 3, "disagree": 0}, "on_each_pair's_order": {"agree": 3, "disagree": 0}, "mean_difference": 0.157, "mean_absolute_difference_as_percent_of_the_mean_size": 28.0, "mean_absolute_difference_in_changes_between_members_as_percent_of_their_mean_size": 31.6}, "ωB97M-V against r²SCAN+rVV10": {"on_each_member's_sign": {"agree": 3, "disagree": 0}, "on_each_pair's_order": {"agree": 3, "disagree": 0}, "mean_difference": -0.0167, "mean_absolute_difference_as_percent_of_the_mean_size": 3.0, "mean_absolute_difference_in_changes_between_members_as_percent_of_their_mean_size": 13.2}, "RPBE against r²SCAN+rVV10": {"on_each_member's_sign": {"agree": 0, "disagree": 3}, "on_each_pair's_order": {"agree": 0, "disagree": 3}, "mean_difference": 0.94, "mean_absolute_difference_as_percent_of_the_mean_size": 167.9, "mean_absolute_difference_in_changes_between_members_as_percent_of_their_mean_size": 173.7}}}, {"quantity": "the reaction energy, in eV", "methods_and_checks": ["A model of a step in thermal atomic layer etching. Materials and reagents are varied systematically, so this pair needn't be a known or workable etch. A star marks what is bound to the surface. Each gas is the one written molecule, though some would condense or form dimers, as those of Al and Ga do strongly. Plane-wave PAW DFT on slabs in the DFT code, with no zero-point terms. A learned potential proposed the structures, r²SCAN+rVV10 converged them, and any other method is a single point on those. This sort missed our check against the temperatures at which chlorosilanes begin to exchange Cl for F on fluoride powders, which tests only an order. Over 14 cases, the path's highest point over the free reagent in r²SCAN+rVV10 put 16 of 22 like pairs (73%) in the measured order, where the mark was 75% and chance gives 50%. No other reagent or sort of surface was tested. Si(CH₃)₄, which doesn't react, lay above SiCl₄ on 5 of the 5 fluorides that have both values, where the mark was 5 of 6. No single step's measured barrier was found. RPBE has no dispersion term, so can put a state that dispersion binds, as it does a large adsorbed molecule, far too high. The methods' agreement is therefore also counted without it. A search with twice the effort and another seed led DFT to a highest saddle or a product over 0.1 eV lower in 8 of 28 repeated cases (by up to 1.19 eV), and to another sort of outcome in 3. On bare oxides alone, it found a lower one in 4 of 7. "], "members": [{"member": "LaF₃(0001)", "note": "F* + SiHCl₃ → Cl* + SiHFCl₂. Its own record lists a doubt.", "r²SCAN+rVV10": -0.63, "HSE06-D3(BJ)": -0.68, "rev-vdW-DF2": -0.55, "RPBE": -0.38, "ωB97M-V": -0.7}, {"member": "LiF(100)", "note": "F* + SiHCl₃ → Cl* + SiHFCl₂. Its own record lists a doubt.", "r²SCAN+rVV10": -0.22, "HSE06-D3(BJ)": -0.32, "rev-vdW-DF2": -0.1, "RPBE": 0.02, "ωB97M-V": -0.24}, {"member": "fluorinated wurtzite ZnO(10-10), with 11.9 F per nm²", "note": "F* + SiHCl₃ → Cl* + SiHFCl₂. Once the gas had left, the ligand moved to another atom. It's on the prepared surface, which can rebuild to a lower form. Its own record lists a doubt.", "r²SCAN+rVV10": -1.09, "HSE06-D3(BJ)": -1.11, "rev-vdW-DF2": -1.01, "RPBE": -0.8, "ωB97M-V": -1.07}], "agreement": {"margin": 0.03, "all methods but RPBE": {"on_each_member's_sign": {"agree": 3, "disagree": 0}, "on_each_pair's_order": {"agree": 3, "disagree": 0}}, "all methods": {"on_each_member's_sign": {"agree": 2, "disagree": 0, "too_close_to_tell": 1}, "on_each_pair's_order": {"agree": 3, "disagree": 0}}, "HSE06-D3(BJ) against r²SCAN+rVV10": {"on_each_member's_sign": {"agree": 3, "disagree": 0}, "on_each_pair's_order": {"agree": 3, "disagree": 0}, "mean_difference": -0.0567, "mean_absolute_difference_as_percent_of_the_mean_size": 8.8, "mean_absolute_difference_in_changes_between_members_as_percent_of_their_mean_size": 9.2}, "rev-vdW-DF2 against r²SCAN+rVV10": {"on_each_member's_sign": {"agree": 3, "disagree": 0}, "on_each_pair's_order": {"agree": 3, "disagree": 0}, "mean_difference": 0.0933, "mean_absolute_difference_as_percent_of_the_mean_size": 14.4, "mean_absolute_difference_in_changes_between_members_as_percent_of_their_mean_size": 4.6}, "ωB97M-V against r²SCAN+rVV10": {"on_each_member's_sign": {"agree": 3, "disagree": 0}, "on_each_pair's_order": {"agree": 3, "disagree": 0}, "mean_difference": -0.0233, "mean_absolute_difference_as_percent_of_the_mean_size": 5.7, "mean_absolute_difference_in_changes_between_members_as_percent_of_their_mean_size": 10.3}, "RPBE against r²SCAN+rVV10": {"on_each_member's_sign": {"agree": 2, "disagree": 0, "too_close_to_tell": 1}, "on_each_pair's_order": {"agree": 3, "disagree": 0}, "mean_difference": 0.26, "mean_absolute_difference_as_percent_of_the_mean_size": 40.2, "mean_absolute_difference_in_changes_between_members_as_percent_of_their_mean_size": 5.7}}}]}